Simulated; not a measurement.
{"formula": "Na2Pb3HfS6", "space_group": "C2/m", "property": "relaxed structure and formation energy", "method": {"name": "r²SCAN", "program": "dft", "known_error": "On compounds other than oxides and halides in our tests, it missed measured formation enthalpies by 0.06 eV per atom and volumes by 1.6% on average. Its competing phases and elements may have used any of our builds. Put on one zero, their energies agreed within 0.13 meV per atom in nine of ten, but about one magnetic run in fifty ended in another state."}, "notes": ["A learned potential took the relaxation's first steps, and DFT finished it. No distortion of lower symmetry was looked for, except any that an order of spins or orbitals brings, so the crystal may be unstable against one.", "The values with spin–orbit coupling rest on a further run, with no atom moved. All the others leave it out. In our tests on four compounds of Pb, formation energies lay 0.12 eV per atom below measured enthalpies on average without the coupling, and 0.03 below with it.", "The hull is built from a list of measured and predicted phases of these elements, in the same method. Most of those were relaxed by a learned potential and then loosely by DFT, which in a few left the potential's cell as it was.", "In our tests the cohesive energies of 22 transition metals missed by 0.4 eV per atom on average, and a compound carries its elements' errors in proportion.", "Without spin–orbit coupling, which lowers free atoms of Tl, Pb, Bi and Po, the cohesive energy is too high.", "A label such as Pb1 counts that element's sites, in the structure's order.", "The formation energy is relative to bcc Na, fcc Pb, hcp Hf and orthorhombic S₈.", "Our list of phases has no other structure of this formula, so none was compared.", "Without spin–orbit coupling, the gap in r²SCAN of a compound of Pb, Bi or Po can be far wider than the real one, as it is in PbTe and Bi₂Te₃.", "With spin–orbit coupling a gap in r²SCAN is usually too narrow, so it needn't be nearer the real one than the gap without."], "structure": {"cell": {"a": 7.09, "b": 12.23, "c": 6.997, "beta": 108.92}, "sites": [["Na", "4g", 0, 0.1683, 0], ["Pb", "2c", 0, 0, 0.5], ["Pb", "4h", 0, 0.3348, 0.5], ["Hf", "2b", 0, 0.5, 0], ["S", "4i", 0.2789, 0, 0.2377], ["S", "8j", 0.2239, 0.3518, 0.2185]], "relaxed_in": "r²SCAN", "before_relaxation": {"source": "a calculated one from the Alexandria database", "space_group": "C2/m", "cell": {"a": 7.135, "b": 12.312, "c": 7.02, "beta": 109.06}, "sites": [["Na", "4g", 0, 0.1682, 0], ["Pb", "2c", 0, 0, 0.5], ["Pb", "4h", 0, 0.3351, 0.5], ["Hf", "2b", 0, 0.5, 0], ["S", "4i", 0.2793, 0, 0.236], ["S", "8j", 0.2234, 0.3523, 0.219]]}}, "values": {"formation_energy_eV_per_atom": -1.159, "energy_above_hull_meV_per_atom": 34, "cohesive_energy_eV_per_atom": 4.05, "band_gap_eV": 1.82, "gap_is_direct": false, "least_direct_gap_eV": 1.84, "density_g_per_cm3": 6.01, "volume_Å3_per_atom": 23.91, "magnetic_order": "none", "formation_energy_with_spin_orbit_eV_per_atom": -1.096, "band_gap_with_spin_orbit_eV": 1.41, "least_direct_gap_with_spin_orbit_eV": 1.53, "dimensions_of_bonding": 3, "is_polar": false, "nearest_neighbours_Å": {"Hf–S": 2.56, "Pb–S": 2.84, "Na–S": 2.86}, "neighbours": {"Na": "6 S (2 at 2.86, 2 at 2.88 and 2 at 2.96 Å) [NaS₆ octahedron, angles 78 to 98°]", "Pb1": "6 S (4 at 2.91 and 2 at 3.10 Å) [PbS₆ octahedron, angles 77 to 103°]", "Pb2": "6 S (2 at 2.84, 2 at 2.91 and 2 at 3.23 Å)", "Hf": "6 S (4 at 2.56 and 2 at 2.63 Å) [HfS₆ octahedron]", "S1": "1 Hf at 2.63 Å, 3 Pb (2 at 2.84 and 1 at 3.10 Å) and 2 Na at 2.96 Å", "S2": "1 Hf at 2.56 Å, 2 Na at 2.86 and 2.88 Å and 3 Pb (2 at 2.91 and 1 at 3.23 Å)"}, "lowest_mixture_of_other_formulas": [{"formula": "PbS", "space_group": "Fm-3m", "share_of_atoms": 0.5, "formation_energy_eV_per_atom": -0.666, "structure_is_from": "the Materials Project"}, {"formula": "Na2HfS3", "space_group": "C2/m", "share_of_atoms": 0.5, "formation_energy_eV_per_atom": -1.72, "structure_is_by_analogy": true}], "energy_above_that_mixture_meV_per_atom": 34}, "notes_on_the_results": {"notes": ["Through its 6 S, Na shares edges with 3 Na, 6 Pb and 3 Hf, and corners with 6 Pb. Through its 6 S, each Pb shares edges with 4 Na, 6 Pb and 2 Hf, and corners with 4 Na and 2 Hf. Through its 6 S, Hf shares edges with 6 Na and 6 Pb, and corners with 6 Pb.", "No moments survive from a start with parallel spins.", "The band gap is indirect, from the zone-boundary point k = (0, 0, 0.5) to the zone-boundary point k = (0, 1, 0.5). The least direct gap lies at the zone-boundary point k = (0, 0, 0.5). Here k is in the reciprocal axes of the conventional cell."]}, "run_times": {"relaxation_and_ground_state": ["The learned potential PET-MAD, first guess at the structure, which DFT may not use (12 atoms): 11 s on 4 vCPUs (AMD EPYC).", "r²SCAN single point, 3 runs (12 atoms): from 9 s (3×3×3 k-mesh) to 22 s (135 k-points) on 4 vCPUs (Intel Xeon), summing to 49 s.", "r²SCAN relaxation (12 atoms, 36 k-points, 4 steps): 14 s on 4 vCPUs (Intel Xeon).", "r²SCAN single point with band energies (12 atoms, 36 k-points, bands at 65 k-points): 8 s on 16 vCPUs (Intel Xeon).", "r²SCAN single point with band energies (12 atoms, 36 k-points, bands at 10 k-points): 13 s on 4 vCPUs (Intel Xeon).", "r²SCAN+SOC single point with band energies, 2 runs (12 atoms, 3×3×3 k-mesh): 6 s (with a search for the band edges over many further k-points) and 10 s (bands at 9 k-points) on 16 vCPUs.", "Together these used 12 vCPU-minutes."]}}